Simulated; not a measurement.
{"formula": "BaCu2Si2", "space_group": "Cmcm", "property": "relaxed structure and formation energy", "method": {"name": "r²SCAN", "program": "dft", "known_error": "On alloys and other crystals with few anions or none in our tests, it missed measured formation enthalpies by 0.05 eV per atom and volumes by 1.5% on average. Its competing phases and elements may have used any of our builds. Put on one zero, their energies agreed within 0.13 meV per atom in nine of ten, but about one magnetic run in fifty ended in another state."}, "notes": ["A learned potential took the relaxation's first steps, and DFT finished it. No distortion of lower symmetry was looked for, except any that an order of spins or orbitals brings, so the crystal may be unstable against one.", "The hull is built from a list of measured and predicted phases of these elements, in the same method. Most of those were relaxed by a learned potential and then loosely by DFT, which in a few left the potential's cell as it was.", "In our tests the cohesive energies of 22 transition metals missed by 0.4 eV per atom on average, and a compound carries its elements' errors in proportion.", "The states at the Fermi level are averaged over about 0.1 eV.", "The formation energy is relative to bcc Ba, fcc Cu and diamond Si."], "structure": {"cell": {"a": 6.506, "b": 5.376, "c": 11.873}, "sites": [["Ba", "4c", 0, 0.1949, 0.25], ["Cu", "8e", 0.1967, 0, 0], ["Si", "8f", 0, 0.3294, 0.5757]], "relaxed_in": "r²SCAN", "before_relaxation": {"source": "a calculated one from the Alexandria database", "space_group": "Cmcm", "cell": {"a": 6.564, "b": 5.399, "c": 11.885}, "sites": [["Ba", "4c", 0, 0.1942, 0.25], ["Cu", "8e", 0.1972, 0, 0], ["Si", "8f", 0, 0.3296, 0.5782]]}}, "values": {"formation_energy_eV_per_atom": -0.291, "energy_above_hull_meV_per_atom": 63, "cohesive_energy_eV_per_atom": 4.12, "band_gap_eV": 0.0, "states_at_fermi_level_per_eV_per_atom": 0.4, "unenhanced_sommerfeld_coefficient_mJ_per_K2_per_mol_of_atoms": 0.94, "density_g_per_cm3": 5.13, "volume_Å3_per_atom": 20.76, "magnetic_order": "none", "dimensions_of_bonding": 3, "is_polar": false, "nearest_neighbours_Å": {"Cu–Si": 2.35, "Ba–Si": 3.29}, "neighbours": {"Ba": "10 Si at 3.29 to 3.93 Å, 4 Cu at 3.40 Å and 4 Ba at 4.22 Å [4 more Cu at 3.92 Å]", "Cu": "4 Si (2 at 2.35 and 2 at 2.36 Å), 3 Cu (1 at 2.56 and 2 at 2.78 Å) and 2 Ba at 3.40 Å", "Si": "4 Cu (2 at 2.35 and 2 at 2.36 Å), 1 Si at 2.57 Å and 5 Ba at 3.29 to 3.93 Å [2 more Si at 3.81 Å]"}, "lowest_mixture_of_other_formulas": [{"formula": "BaCu9Si4", "space_group": "I4/mcm", "share_of_atoms": 0.493, "formation_energy_eV_per_atom": -0.218, "structure_is_from": "the Materials Project"}, {"formula": "Ba2CuSi3", "space_group": "Fddd", "share_of_atoms": 0.484, "formation_energy_eV_per_atom": -0.499, "structure_is_by_analogy": true}, {"formula": "Ba4Cu3Si20", "space_group": "Pm-3n", "share_of_atoms": 0.023, "formation_energy_eV_per_atom": -0.246, "structure_is_from": "the Materials Project"}], "energy_above_that_mixture_meV_per_atom": 63}, "notes_on_the_results": {"notes": ["Another structure of this formula, one built by analogy with a form of SrCu₂Si₂, in space group I4/mmm, lies 31 meV per atom above the crystal.", "No lower state came from starting with parallel spins."]}, "run_times": {"relaxation_and_ground_state": ["The learned potential PET-MAD, first guess at the structure, which DFT may not use (10 atoms): 9 s on 4 vCPUs (AMD EPYC).", "r²SCAN single point, 5 runs (10 atoms): from 8 s (216 k-points, light settings) to 16 s (432 k-points) on 4 vCPUs (AMD EPYC), summing to 65 s.", "r²SCAN relaxation, 2 runs (10 atoms): 13 s (216 k-points, 7 steps) and 16 s (432 k-points, 4 steps) on 16 vCPUs.", "r²SCAN single point with band energies (10 atoms, 252 k-points, bands at 187 k-points): 11 s on 16 vCPUs (AMD EPYC).", "Together these used 16 vCPU-minutes."]}}